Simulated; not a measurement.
{"formula": "Mn5FeO12", "space_group": "C2/m", "property": "electric field gradients and quadrupole couplings", "method": {"name": "r²SCAN+U+rVV10 (U = 1.7 eV on Mn and 2.5 eV on Fe)", "program": "dft", "known_error": "In our tests on 74 crystals, none a known magnet or with a U, 83 quadrupole couplings lay typically 10% from the measured ones, but small ones can be far off, and in four salts with nearly degenerate d orbitals Fe's Mössbauer splittings were mostly 1.6 to 3 times too large."}, "notes": ["The gradients are for atoms at rest. Vzz is the tensor's principal value of largest size. A coupling is the size of eQVzz/h, for the isotope's tabulated quadrupole moment Q (Stone, IAEA, INDC(NDS)-0833, 2021). A site's number counts its element's sites in the structure's order.", "The gradients are those of the magnetic state, whose order, uneven filling of the orbitals or slight distortion can give a site a gradient or an asymmetry that the structure's symmetry forbids. Where it makes a site's atoms differ, the largest is given. An NQR line leaves out the hyperfine field of that order, which would split it.", "The remaining notes are on the crystal's structure and ground state.", "In our tests on oxides, the gap in r²SCAN with a U missed measured ones by 0.5 eV on average, and was about as often too wide as too narrow.", "r²SCAN+U+rVV10 can choose the wrong magnetic order, or give one to a crystal that really has none."], "caution": "The crystal's structure or ground state is in some doubt; see the notes after the results.", "values": {"sites": {"Mn1": {"Vzz_1e21_V_per_m2": 1.97, "asymmetry": 0.02, "Vzz_axis": "at 59° to its shortest bond (to O)", "isotope": "55Mn", "quadrupole_coupling_size_MHz": 15.7, "highest_NQR_line_MHz": 4.72}, "Mn2": {"Vzz_1e21_V_per_m2": 1.98, "asymmetry": 0.06, "Vzz_axis": "at 57° to its shortest bond (to O)", "isotope": "55Mn", "quadrupole_coupling_size_MHz": 15.8, "highest_NQR_line_MHz": 4.73}, "Mn3": {"Vzz_1e21_V_per_m2": 2.12, "asymmetry": 0.06, "Vzz_axis": "at 61° to its shortest bond (to O)", "isotope": "55Mn", "quadrupole_coupling_size_MHz": 16.9, "highest_NQR_line_MHz": 5.06}, "Fe": {"Vzz_1e21_V_per_m2": 19.2, "asymmetry": 0.13}, "O1": {"Vzz_1e21_V_per_m2": -3.19, "asymmetry": 0.55, "isotope": "17O", "quadrupole_coupling_size_MHz": 1.97, "highest_NQR_line_MHz": 0.562}, "O2": {"Vzz_1e21_V_per_m2": -3.41, "asymmetry": 0.03, "isotope": "17O", "quadrupole_coupling_size_MHz": 2.11, "highest_NQR_line_MHz": 0.634}, "O3": {"Vzz_1e21_V_per_m2": -3.41, "asymmetry": 0.02, "isotope": "17O", "quadrupole_coupling_size_MHz": 2.11, "highest_NQR_line_MHz": 0.633}, "O4": {"Vzz_1e21_V_per_m2": -3.93, "asymmetry": 0.52, "isotope": "17O", "quadrupole_coupling_size_MHz": 2.43, "highest_NQR_line_MHz": 0.696}}}, "structure": {"cell": {"a": 4.956, "b": 8.557, "c": 8.971, "beta": 79.42}, "sites": [["Mn", "2a", 0, 0, 0], ["Mn", "4g", 0, 0.3333, 0], ["Mn", "4h", 0, 0.1666, 0.5], ["Fe", "2d", 0, 0.5, 0.5], ["O", "4i", 0.1308, 0, 0.607], ["O", "4i", 0.2973, 0, 0.1075], ["O", "8j", 0.2026, 0.1667, 0.8924], ["O", "8j", 0.1306, 0.3349, 0.6073]], "relaxed_in": "r²SCAN+U+rVV10 (U = 1.7 eV on Mn and 2.5 eV on Fe)", "starting_structure": "a calculated one from the Materials Project"}, "ground_state": {"method": "r²SCAN+U+rVV10", "program": "dft", "energy_above_hull_meV_per_atom": 122, "magnetic_order": "ferromagnetic"}, "notes_on_the_results": {"notes": ["By Löwdin's projections, Mn1's d orbitals hold 4.97 electrons, and dxy + dx²−y² − (dxz + dyz)/2 − dz² is −0.02, with z along the axis of Vzz; Mn2's d orbitals hold 4.97 electrons, and dxy + dx²−y² − (dxz + dyz)/2 − dz² is −0.02, with z along the axis of Vzz; Mn3's d orbitals hold 4.97 electrons, and dxy + dx²−y² − (dxz + dyz)/2 − dz² is −0.02, with z along the axis of Vzz. These counts move charge from anions to cations, so they compare only between sites with like neighbours, and to about 0.03 electron. A positive imbalance makes Vzz more positive, but uneven p orbitals, which aren't counted, often outweigh it.", "The remaining notes are on the crystal's structure and ground state.", "The electrons with a U may settle in several states, and this is the lowest that a search found in this cell."]}, "run_times": {"this_property": ["r²SCAN+U+rVV10 single point with electric field gradients (18 atoms, 256 k-points, spin-polarised): 42 s on 16 vCPUs (AMD EPYC).", "r²SCAN+U+rVV10 single point (18 atoms, 256 k-points, spin-polarised): 50 s on 16 vCPUs (AMD EPYC).", "Together these used 25 vCPU-minutes."]}}